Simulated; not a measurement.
{"series": "Guests put into the same voids of amorphous Ru₈₀P₂₀, in which only the guest changes", "guest": "K", "host": "amorphous Ru₈₀P₂₀", "what": "One extra K atom, put in turn into each cell's roomiest void and the roomiest that lies 4.5 Å or more from that, and the lowest way that was found out of the place in which it comes to rest. That can be the site of a host atom, which it has pushed away. These are single hops, often uphill or with neighbours moving too, and not a path across the film.", "method": "Plane-wave PAW DFT in our DFT code, in neutral cells at the host's own lattice, with a Gaussian smearing of 0.1 eV and no vibrational terms. r²SCAN relaxed the atoms to about 0.025 eV/Å, and ran climbing-image elastic bands to 0.06, at the one k-point (¼, ¼, ¼) and without the program's default test that a top has only one unstable direction. Its energies are single points with a search for lower electronic states, on a shifted 2×2×2 mesh, with a smooth cutoff centred on 510 eV, and are extrapolated to no smearing. PBEsol and RPBE have the same structures, scaled to the host's volume in that functional, with no relaxation or search of their own, so a very low barrier can come out negative. They start from r²SCAN's state, or for a foreign guest from V to Ni afresh, with a moment on it.", "search": "The learned potential PET-MAD-S 1.6 let the guest fall, up to six times, to any lower state that it found within 2 Å or behind a barrier under 0.3 eV. It then pulled it in up to 16 directions until it rested in a well 2 Å or more away, and relaxed up to six of those paths. r²SCAN ran up to four of the lowest. From r²SCAN's start, another learned potential then made bands to up to 32 points around the guest, and r²SCAN ran up to three of the lowest. Where r²SCAN met a lower start, both searches proposed again from there, for up to six rounds in all. r²SCAN's lowest band from the last start that moves the guest 1.8 Å or more is given, with any that ends in a well preferred.", "definitions": "The solution energy is the cell's with the guest, less the host's and that of an atom of the guest's element. Where the host relaxed to a lower state once the guest was taken out, that state is the reference (host_settled_by_eV). The barrier is the path's top over its start, and the top over the element is the sum of those two. Any settling of the glass along the path counts in its top and end. An element's reference is its crystal, relaxed in each functional: body-centred cubic K. A rate is (kT/h) exp(−barrier/kT), with that prefactor assumed, for a guest that is already at the start. It ignores the hop back, and so is no rate of diffusion. Neighbours lie within 0.45 Å of the sum of the two covalent radii. Charges and volumes are Bader's, and are null where the program warned of unstable basins at or beside the guest, and for Be, whose charges proved erratic. Moments are Hirshfeld's, and in a host that is otherwise no magnet a small one on the cell alone may be an artefact. atoms_near lists those within 3.6 Å of the guest, by their x, y and z from it in Å. band is at the one k-point, and gives each image's distance of the guest from its start in Å, and its energy in eV. Of the other bands, an unfinished one was usually stopped as too high, so its top is no saddle, and one to no well ends under 0.05 eV below its top. band's_warnings are the program's own codes. estimated_change_at_a_relaxed_volume_eV comes from the pressures and the bulk modulus, and isn't included in any value.", "lab_check": "This missed its check. In 16 scored cases in Pd–Cu–Si and Fe–Ni–B glasses, the main method's mean barrier was on average 58% from the measured activation energy of diffusion (as tabulated by Faupel et al., Rev. Mod. Phys., 2003), and too low in all, where our mark was 25%. So these single hops' barriers and rates shouldn't be taken for those of long-range diffusion. Changes between guests in one glass were off by a mean of 0.84 eV, or 95% of their measured size, and 29 of the 45 over 0.3 eV had the right sign. No solution energy was checked.", "known_errors": "Sites differ, so in nitrides and carbides a case's mean solution energy has a standard error of about 0.24 eV (34% of its typical size), and its mean barrier one of 0.23 eV (18%). In other hosts those are 0.16 eV (26%) and 0.18 eV (16%). A missed path leaves a barrier too high, and a missed site leaves a solution energy too high and usually its barrier too low. A settling of the glass that no run exposed counts as binding, and leaves a solution energy too low. The later rounds of the search lowered the first round's top by over 0.1 eV in 161 of 791 voids. In 5% of hops the motion across the top is chiefly the host's, so the barrier of the guest's own step may differ. In 15 cases, a search twice as hard from another seed moved 90 solution energies by a mean of 0.24 eV (31% of their mean size): 22 down and 14 up by over 0.1 eV, and at worst by 2.0. It moved 88 barriers by a mean of 0.29 eV (22% of their mean size): 22 down and 24 up by over 0.1 eV, and at worst by 2.5. It moved those 15 cases' mean barriers by a mean of 0.16 eV (12% of their mean size). Going from the one k-point to the mesh moved 1309 barriers of voids and vacancies by a mean of 0.05 eV (5% of their mean size), and a 3×3×3 mesh then moved 16 voids' barriers by a mean of 0.02 eV (1% of their mean size). VASP's r²SCAN, on the same structures, differed from 23 barriers by a mean of 0.005 eV (0.5% of their mean size). The test of a top's order left 13 voids' barriers unchanged, 12 of them in metallic glasses. Three more, in trial cells of nitrides, gave no comparison, as the repeat found a lower start. No larger cell was tried.", "the_host": {"cells": "3 periodic cells with no surface, chosen from four or five for a low energy and no strong Bragg peak, though so small a cell can be partly ordered or demixed. Learned potentials quenched them from the melt (NEP89, under 1 GPa, at about 2 and 40 K/ps). The learned PET-MAD-S 1.6 annealed each briefly and kept whichever of 500 or more local disturbances, swaps of unlike atoms among them, lowered it, and r²SCAN relaxed it to about zero stress. Such a glass can still settle further, and a deposited film can be more porous, less pure or crystalline.", "atoms_in_a_cell": {"P": 20, "Ru": 80}, "in_r²SCAN_without_spin": {"density_g_cm3": 10.66, "one_cell's_rough_bulk_modulus_GPa": 290, "states_at_the_Fermi_level_per_eV_and_atom": 0.82, "mean_Bader_charges_e": {"P": -0.18, "Ru": 0.04}}}, "over_the_voids": {"solution_energy_eV": {"count": 6, "mean": {"r²SCAN": 3.66, "PBEsol": 3.79, "RPBE": 3.83}, "r²SCAN's_range": [2.03], "r²SCAN's_standard_error": 0.5, "methods'_agreement_beyond_0.05_eV": {"on_each_member's_sign": {"agree": 6, "disagree": 0}, "on_each_pair's_order": {"agree": 15, "disagree": 0}}}, "barrier_eV": {"count": 4, "mean": {"r²SCAN": 1.95, "PBEsol": 2.19, "RPBE": 1.8}, "r²SCAN's_range": [3.07], "r²SCAN's_standard_error": 0.45, "methods'_agreement_beyond_0.05_eV": {"on_each_member's_sign": {"agree": 4, "disagree": 0}, "on_each_pair's_order": {"agree": 6, "disagree": 0}}}, "top_over_the_element_eV": {"count": 4, "mean": {"r²SCAN": 5.91, "PBEsol": 6.12, "RPBE": 5.9}, "r²SCAN's_range": [3.81, 6.97], "r²SCAN's_standard_error": 0.71, "methods'_agreement_beyond_0.05_eV": {"on_each_member's_sign": {"agree": 4, "disagree": 0}, "on_each_pair's_order": {"agree": 5, "disagree": 1}}}}, "voids": [{"cell": 1, "barrier_eV": {"PBEsol": 1.16, "RPBE": 0.76}, "end_over_start_eV": {"PBEsol": -0.18, "RPBE": -0.46}, "log10_of_the_hop's_rate_per_s": {"100 °C": {"r²SCAN": 0.8, "PBEsol": -2.8, "RPBE": 2.6, "spread": 5.4}, "400 °C": {"r²SCAN": 6.4, "PBEsol": 4.4, "RPBE": 7.5, "spread": 3.1}}, "in_r²SCAN": {"start's_distance_from_the_void_Å": 1.4, "at_the_start": {"neighbours": {"P": {"count": 4, "shortest_Å": 2.7, "mean_Å": 3.17}, "Ru": {"count": 14, "shortest_Å": 2.57, "mean_Å": 3.07}}, "charge_e": 0.54, "volume_Å³": 12.2, "moment_μB": 0.0, "atoms_near": "Ru 0.65 -1.31 2.12; Ru -0.69 2.41 0.83; Ru 0.08 -1.98 -1.79; P 0.67 1.01 -2.42; Ru 1.54 2.27 -0.55; Ru -2.80 -0.51 -0.29; Ru -1.24 -2.63 0.68; Ru 1.51 1.54 2.09; P -0.44 0.60 3.03; Ru 2.55 -1.81 0.03; Ru -1.54 -0.09 -2.72; Ru -2.27 1.93 -1.14; Ru -2.19 -0.72 2.22; Ru 2.22 -0.69 -2.36; P 0.82 -3.25 0.13; P 2.89 -0.48 1.91"}, "host_atoms_displaced_over_1_Å_at_the_start": {"P": 1, "Ru": 1}, "rise_in_the_cell's_pressure_on_insertion_GPa": 5.31, "estimated_change_at_a_relaxed_volume_eV": {"solution_energy": -0.42, "barrier": -0.32}, "at_the_top": {"neighbours": {"P": {"count": 2, "shortest_Å": 2.75, "mean_Å": 3.01}, "Ru": {"count": 15, "shortest_Å": 2.57, "mean_Å": 3.15}}, "charge_e": 0.55, "volume_Å³": 12.7, "moment_μB": 0.0, "atoms_near": "Ru 0.55 2.38 0.80; Ru -1.58 0.78 2.02; Ru -0.46 -2.41 -1.20; P 0.01 0.29 -2.73; Ru 1.70 -1.16 -1.84; Ru 1.39 0.72 2.51; Ru -2.83 -0.94 0.15; Ru -0.07 -1.71 2.49; Ru 1.88 -2.51 0.39; Ru -2.78 1.51 -0.56; Ru -2.09 -0.63 -2.38; Ru 3.22 -0.13 0.33; P 2.67 1.22 -1.45; Ru 1.00 2.64 -2.00"}, "moving_most_across_the_top": "Ru, 2.6 Å from the guest", "at_the_end": {"neighbours": {"P": {"count": 3, "shortest_Å": 2.67, "mean_Å": 2.93}, "Ru": {"count": 18, "shortest_Å": 2.68, "mean_Å": 3.34}}, "charge_e": 0.59, "volume_Å³": 13.2, "moment_μB": 0.0}, "jump_Å": 2.3, "neighbours_left_behind": 7, "other_atoms_that_moved_over_1_Å": ["Ru 2.1", "Ru 1.5", "P 1.4", "Ru 1.0", "P 1.0"], "band": [[0.0, 0.0], [0.4, 0.62], [0.6, 0.84], [0.6, 0.68], [0.8, 0.54], [0.9], [1.2, 0.59], [1.5, 0.33], [1.8, 0.35], [2.1, 0.01], [2.3, -0.3]], "other_bands'_tops_eV": ["1.41", "2.48 (unfinished)"], "proposed_paths_that_gave_no_band": 1, "moved_with_spin": false, "rise_in_the_cell's_pressure_from_start_to_top_GPa": 1.77}}, {"cell": 1, "took_the_site_of_a_host_atom": "Ru", "no_barrier": "The search confirmed no path to another well. That sets no bound on its barrier.", "solution_energy_eV": {"r²SCAN": 3.16, "PBEsol": 3.7, "RPBE": 3.42}, "in_r²SCAN": {"start's_distance_from_the_void_Å": 2.9, "at_the_start": {"neighbours": {"P": {"count": 5, "shortest_Å": 2.86, "mean_Å": 3.03}, "Ru": {"count": 15, "shortest_Å": 3.0, "mean_Å": 3.32}}, "charge_e": 0.65, "volume_Å³": 14.1, "moment_μB": 0.0, "atoms_near": "P -0.63 -2.13 1.81; P 2.14 2.00 -0.59; P 0.51 -0.16 -2.94; Ru -1.75 1.95 1.47; Ru -0.28 2.19 -2.07; Ru -2.92 -0.35 0.75; P 2.39 -1.82 0.55; Ru 1.86 -1.63 -1.82; Ru 1.93 1.55 1.90; Ru -1.28 -0.20 2.97; Ru 3.26 0.05 -0.18; P -2.73 -1.17 -1.38; Ru 0.64 -3.21 0.02; Ru 0.48 3.22 0.48; Ru -1.94 -2.80 0.09; Ru -1.78 0.15 -2.93; Ru -0.73 -2.38 -2.38; Ru -2.82 1.64 -1.11"}, "host_atoms_displaced_over_1_Å_at_the_start": {"P": 9, "Ru": 18}, "rise_in_the_cell's_pressure_on_insertion_GPa": 7.59, "estimated_change_at_a_relaxed_volume_eV": {"solution_energy": -0.85}}}, {"cell": 2, "solution_energy_eV": {"r²SCAN": 4.41, "PBEsol": 4.39, "RPBE": 4.47}, "barrier_eV": {"r²SCAN": 2.06, "PBEsol": 2.43, "RPBE": 1.87}, "top_over_the_element_eV": {"r²SCAN": 6.48, "PBEsol": 6.82, "RPBE": 6.34}, "end_over_start_eV": {"r²SCAN": 1.64, "PBEsol": 1.68, "RPBE": 1.4}, "log10_of_the_hop's_rate_per_s": {"100 °C": {"r²SCAN": -15.0, "PBEsol": -19.9, "RPBE": -12.4, "spread": 7.5}, "400 °C": {"r²SCAN": -2.3, "PBEsol": -5.0, "RPBE": -0.9, "spread": 4.1}}, "in_r²SCAN": {"start's_distance_from_the_void_Å": 1.3, "at_the_start": {"neighbours": {"P": {"count": 5, "shortest_Å": 2.84, "mean_Å": 2.91}, "Ru": {"count": 13, "shortest_Å": 2.73, "mean_Å": 3.18}}, "charge_e": 0.59, "volume_Å³": 12.8, "moment_μB": 0.0, "atoms_near": "Ru 0.80 -2.36 1.12; Ru -1.30 1.44 -2.04; P 1.40 1.16 -2.18; P -1.45 2.45 0.09; Ru -1.55 -2.34 -0.51; P -0.82 0.32 2.77; P 0.64 -2.62 -1.24; P 1.76 1.88 1.52; Ru 0.76 2.88 -0.51; Ru -2.05 -1.25 1.86; Ru 2.19 -0.35 2.15; Ru 2.78 -1.32 -0.42; Ru -3.17 -0.12 -0.03; Ru 2.96 1.28 -0.26; Ru 1.47 -1.09 -2.75; Ru -0.35 2.52 2.20"}, "host_atoms_displaced_over_1_Å_at_the_start": {"P": 3, "Ru": 4}, "rise_in_the_cell's_pressure_on_insertion_GPa": 5.09, "estimated_change_at_a_relaxed_volume_eV": {"solution_energy": -0.37, "barrier": -0.57}, "at_the_top": {"neighbours": {"P": {"count": 3, "shortest_Å": 2.73, "mean_Å": 2.8}, "Ru": {"count": 16, "shortest_Å": 2.97, "mean_Å": 3.37}}, "charge_e": 0.64, "volume_Å³": 14.2, "moment_μB": 0.0}, "moving_most_across_the_top": "Ru, 3.6 Å from the guest", "at_the_end": {"neighbours": {"P": {"count": 3, "shortest_Å": 2.72, "mean_Å": 2.78}, "Ru": {"count": 14, "shortest_Å": 2.75, "mean_Å": 3.25}}, "charge_e": 0.62, "volume_Å³": 13.8, "moment_μB": 0.0, "cell's_moment_μB": 0.4}, "jump_Å": 2.21, "neighbours_left_behind": 8, "other_atoms_that_moved_over_1_Å": ["Ru 2.4", "P 1.6", "P 1.3", "P 1.2", "Ru 1.2", "Ru 1.2", "Ru 1.1"], "band": [[0.0, 0.0], [0.1, 0.3], [0.2, -0.02], [0.5, 0.56], [0.6, 1.11], [1.0, 1.65], [1.1, 1.85], [1.3, 2.1], [1.3, 2.07], [1.6, 2.05], [2.2, 1.61]], "band's_warnings": ["neb_end_point"], "moved_with_spin": false, "rise_in_the_cell's_pressure_from_start_to_top_GPa": 2.99}}, {"cell": 2, "took_the_site_of_a_host_atom": "Ru", "solution_energy_eV": {"r²SCAN": 3.91, "PBEsol": 3.89, "RPBE": 3.92}, "barrier_eV": {"r²SCAN": 3.07, "PBEsol": 3.28, "RPBE": 2.93}, "top_over_the_element_eV": {"r²SCAN": 6.97, "PBEsol": 7.17, "RPBE": 6.85}, "end_over_start_eV": {"r²SCAN": 0.46, "PBEsol": 0.4, "RPBE": 0.44}, "log10_of_the_hop's_rate_per_s": {"100 °C": {"r²SCAN": -28.5, "PBEsol": -31.4, "RPBE": -26.7, "spread": 4.7}, "400 °C": {"r²SCAN": -9.8, "PBEsol": -11.4, "RPBE": -8.8, "spread": 2.6}}, "in_r²SCAN": {"start's_distance_from_the_void_Å": 1.4, "at_the_start": {"neighbours": {"P": {"count": 4, "shortest_Å": 2.83, "mean_Å": 3.01}, "Ru": {"count": 15, "shortest_Å": 2.87, "mean_Å": 3.32}}, "charge_e": 0.63, "volume_Å³": 13.9, "moment_μB": 0.0, "atoms_near": "P 1.39 1.08 -2.22; Ru 1.47 2.47 -0.16; Ru -1.94 -1.02 1.93; Ru -1.16 -2.68 0.20; P -2.17 -1.31 -1.49; Ru 2.32 -1.94 0.35; Ru 0.67 -1.90 2.32; P -0.74 2.98 -0.27; Ru 0.36 2.00 2.44; P -1.90 1.32 2.20; Ru -2.78 1.67 0.16; Ru 3.10 0.67 0.78; Ru 2.31 -1.01 -2.11; Ru -2.17 0.81 -2.35; Ru -0.31 -1.40 -3.02"}, "host_atoms_displaced_over_1_Å_at_the_start": {"P": 3, "Ru": 9}, "rise_in_the_cell's_pressure_on_insertion_GPa": 5.6, "estimated_change_at_a_relaxed_volume_eV": {"solution_energy": -0.45, "barrier": -0.32}, "at_the_top": {"neighbours": {"P": {"count": 3, "shortest_Å": 2.64, "mean_Å": 2.76}, "Ru": {"count": 13, "shortest_Å": 2.69, "mean_Å": 3.16}}, "charge_e": 0.59, "volume_Å³": 13.2, "moment_μB": 0.0, "atoms_near": "P 1.18 2.36 0.15; Ru -1.35 0.35 -2.30; P 0.35 -0.18 2.71; Ru 0.91 -0.40 -2.61; Ru -1.57 -2.37 -0.07; Ru 0.42 -2.24 1.77; P 0.34 -2.43 -1.56; Ru -1.89 -0.84 2.14; Ru 2.44 0.53 1.88; Ru 0.71 2.25 -2.14; Ru 0.34 2.15 2.35; Ru -3.23 -0.21 -0.03; Ru -0.89 3.29 0.17; Ru 3.36 0.47 -0.71"}, "moving_most_across_the_top": "the guest", "at_the_end": {"neighbours": {"P": {"count": 4, "shortest_Å": 2.73, "mean_Å": 2.88}, "Ru": {"count": 14, "shortest_Å": 2.83, "mean_Å": 3.15}}, "charge_e": 0.6, "volume_Å³": 12.8, "moment_μB": 0.0}, "jump_Å": 3.17, "neighbours_left_behind": 10, "other_atoms_that_moved_over_1_Å": ["Ru 3.4", "Ru 2.9", "Ru 1.7", "Ru 1.1", "P 1.0"], "band": [[0.0, 0.0], [0.3, 0.63], [0.4, 1.29], [0.6, 1.66], [1.5, 2.86], [2.6, 3.11], [3.0, 2.62], [3.1, 1.94], [3.1, 1.26], [3.3, 0.76], [3.2, 0.49]], "other_bands'_tops_eV": ["3.74"], "moved_with_spin": false, "rise_in_the_cell's_pressure_from_start_to_top_GPa": 1.7}}, {"cell": 3, "no_barrier": "The search confirmed no path to another well. That sets no bound on its barrier.", "solution_energy_eV": {"r²SCAN": 2.97, "PBEsol": 3.29, "RPBE": 3.18}, "in_r²SCAN": {"start's_distance_from_the_void_Å": 3.5, "at_the_start": {"neighbours": {"P": {"count": 4, "shortest_Å": 2.84, "mean_Å": 3.14}, "Ru": {"count": 14, "shortest_Å": 2.83, "mean_Å": 3.36}}, "charge_e": 0.67, "volume_Å³": 15.0, "moment_μB": 0.0}, "host_atoms_displaced_over_1_Å_at_the_start": {"P": 8, "Ru": 24}, "rise_in_the_cell's_pressure_on_insertion_GPa": 7.41, "estimated_change_at_a_relaxed_volume_eV": {"solution_energy": -0.8}}}, {"cell": 3, "took_the_site_of_a_host_atom": "P", "doubts": ["Some of these results are doubtful; see the notes after them."], "solution_energy_eV": {"r²SCAN": 2.03, "PBEsol": 1.93, "RPBE": 2.34}, "barrier_eV": {"r²SCAN": 1.78, "PBEsol": 1.89, "RPBE": 1.63}, "top_over_the_element_eV": {"r²SCAN": 3.81, "PBEsol": 3.82, "RPBE": 3.97}, "end_over_start_eV": {"r²SCAN": 0.66, "PBEsol": 1.01, "RPBE": 0.61}, "log10_of_the_hop's_rate_per_s": {"100 °C": {"r²SCAN": -11.1, "PBEsol": -12.6, "RPBE": -9.1, "spread": 3.5}, "400 °C": {"r²SCAN": -0.2, "PBEsol": -1.0, "RPBE": 1.0, "spread": 2.0}}, "in_r²SCAN": {"start's_distance_from_the_void_Å": 2.8, "at_the_start": {"neighbours": {"P": {"count": 3, "shortest_Å": 2.82, "mean_Å": 2.91}, "Ru": {"count": 13, "shortest_Å": 2.84, "mean_Å": 3.17}}, "charge_e": 0.62, "volume_Å³": 13.7, "moment_μB": 0.0}, "host_atoms_displaced_over_1_Å_at_the_start": {"P": 5, "Ru": 14}, "rise_in_the_cell's_pressure_on_insertion_GPa": 4.22, "estimated_change_at_a_relaxed_volume_eV": {"solution_energy": -0.26, "barrier": -0.16}, "at_the_top": {"neighbours": {"P": {"count": 4, "shortest_Å": 2.72, "mean_Å": 2.98}, "Ru": {"count": 12, "shortest_Å": 2.71, "mean_Å": 3.29}}, "charge_e": 0.63, "volume_Å³": 14.3, "moment_μB": 0.0, "atoms_near": "Ru 0.74 0.44 -2.57; P -1.24 0.55 2.37; Ru 1.01 0.11 2.56; Ru -1.27 2.39 -1.19; Ru 0.79 -2.48 -1.42; P 2.54 -1.70 -0.01; P 1.06 2.52 -1.38; Ru 0.96 -2.53 1.46; P -2.46 0.60 -1.75; Ru -1.61 -2.33 1.79; Ru -1.34 2.61 1.66; Ru -1.54 -1.24 -2.79; Ru -1.72 -2.85 -0.93"}, "moving_most_across_the_top": "P, 2.7 Å from the guest", "at_the_end": {"neighbours": {"P": {"count": 3, "shortest_Å": 2.85, "mean_Å": 2.86}, "Ru": {"count": 15, "shortest_Å": 2.93, "mean_Å": 3.38}}, "charge_e": 0.66, "volume_Å³": 14.6, "moment_μB": 0.0}, "jump_Å": 1.85, "neighbours_left_behind": 7, "other_atoms_that_moved_over_1_Å": ["Ru 2.4", "P 2.2", "P 1.5", "Ru 1.0"], "band": [[0.0, 0.0], [0.3, 0.34], [0.5, 0.59], [0.6, 1.51], [0.9, 1.81], [1.3, 1.6], [1.5, 1.48], [1.6, 1.31], [1.7, 1.08], [1.8, 0.92], [1.9, 0.72]], "moved_with_spin": false, "rise_in_the_cell's_pressure_from_start_to_top_GPa": 1.13}, "notes_on_the_results": {"doubts": ["The guest was still finding lower places when its search ended, so fewer ways out of the last were tried."]}}], "run_times": ["a search for paths on the learned potential PET-MAD-S 1.6 (101 atoms): 6,647 s on 16 vCPUs (Intel Xeon).", "r²SCAN relaxations and elastic bands in our DFT code, for a guest in a void, 8 runs (101 atoms): 12 to 134 s each on one H100.", "searches for saddles and their ends with a learned potential, and not DFT, 8 runs (101 atoms): 2 to 69 s each on one shared H100.", "searches for lower electronic states, and single points in r²SCAN, PBEsol and RPBE, in our DFT code, 7 runs (100 to 101 atoms): 33 to 103 s each on one H100.", "a search for paths on the learned potential PET-MAD-S 1.6, 4 runs (101 atoms): 889 to 2,864 s each on 4 vCPUs (AMD EPYC, Intel Xeon).", "r²SCAN relaxation of an element's crystal in our DFT code (1 atoms): 8 s on 8 vCPUs (AMD EPYC).", "PBEsol relaxation of an element's crystal in our DFT code (1 atoms): 7 s on 8 vCPUs (AMD EPYC).", "RPBE relaxation of an element's crystal in our DFT code (1 atoms): 8 s on 8 vCPUs (AMD EPYC).", "searches for lower electronic states, and single points in r²SCAN, PBEsol and RPBE, in our DFT code, 2 runs (100 atoms): 35 to 36 s each on one H200."]}